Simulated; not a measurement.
{"formula": "KCuZrSe3", "space_group": "Cmcm", "property": "self-trapping of a carrier as a small polaron", "of": {"carrier": "electron"}, "method": {"name": "r²SCAN supercell at one k-point, searched from several distortions in PBEsol, with the carrier's self-interaction avoided by taking its energy from an orbital of the distorted, neutral cell and its forces from a run with a twentieth of it, and corrected for the cell's size", "program": "VASP 6.6.1, with our DFT code for the permittivities, and pydefect 0.10.1 for the correction", "known_error": "In 34 cases in oxides and halides, of which only three were free holes, it agreed with measurement on whether a carrier traps itself."}, "notes": ["A starting distortion around a single atom was calculated for Zr, and for no other element.", "Only a few of the crystal's bonds and sites were distorted, so a trap elsewhere isn't ruled out.", "The remaining notes are on the crystal's structure and ground state.", "r²SCAN puts Cu's and Ag's filled d levels too high, so such a compound's gap is typically 0.6 to 1.1 eV too narrow, and can close."], "caution": "Some of these results are doubtful; see the notes after them.", "values": {"trapping_energy_eV": 0.0}, "structure": {"cell": {"a": 3.898, "b": 14.682, "c": 10.206}, "sites": [["K", "4c", 0, 0.2519, 0.25], ["Cu", "4c", 0, 0.5328, 0.25], ["Zr", "4a", 0, 0, 0], ["Se", "4c", 0, 0.9328, 0.25], ["Se", "8f", 0, 0.3765, 0.5541]], "relaxed_in": "r²SCAN", "starting_structure": "a calculated one from the Materials Project"}, "ground_state": {"method": "r²SCAN", "program": "our DFT code", "energy_above_hull_meV_per_atom": 0, "magnetic_order": "none"}, "notes_on_the_results": {"notes": ["The supercell has 60 atoms, and its images lie 10.2 Å apart. In that cell, at one mean-value k-point, away from Γ, VASP relaxed two starting distortions with PBEsol, in which none bound the electron, and then the likeliest of them with r²SCAN. In r²SCAN, at that k-point, the undistorted cell's lowest empty orbital is 77% on Zr, 15% on Se and 6% on Cu, counting only what lies within spheres about the atoms, which would miss much of it if it is s-like.", "No self-trapped electron was found. Held on and around one Zr (one with 6 Se neighbours), it costs 0.03 eV more than a free electron at the conduction-band bottom, and is on the verge of spreading out. So the trapping energy is given as 0, though that cost is within this method's error. A large polaron, wider than the cell, isn't ruled out."]}, "run_times": {"this_property": ["Our DFT code, r²SCAN single point (12 atoms, 48 k-points): 15 s on 4 vCPUs (Intel Xeon Platinum 8488C).", "Our DFT code, r²SCAN DFPT permittivity and Born charges with their ground state (12 atoms, 48 k-points): 2.6 min on 16 vCPUs (AMD EPYC).", "Our DFT code, r²SCAN DFPT Γ-point phonons with their ground state (12 atoms, 48 k-points): 41 min on 16 vCPUs (Intel Xeon).", "pydefect, finite-size charge corrections: 4 s on 4 vCPUs (AMD EPYC)."]}}